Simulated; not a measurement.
{"material": "HfO2 with Al on 6.25% of the cation sites and compensating vacancies on 1.56% of the O sites, with the dopants filling adjacent cation planes in turn, normal to the polar phase's b axis, stress-free", "wanted": "its permittivity, stiffness and piezoelectric constants", "series": ["HfO2 with 2 Al on cation sites and 1 anion vacancy, in a cell of 32 formula units, stress-free: the dopants' arrangement changes", "HfO2 with 2 X on cation sites and 1 anion vacancy, in a cell of 32 formula units, with the dopants filling adjacent cation planes in turn, normal to the polar phase's b axis, stress-free: the element X changes", "HfO2 with 2n Al on cation sites and n anion vacancies, in a cell of 32 formula units, with the dopants filling adjacent cation planes in turn, normal to the polar phase's b axis, stress-free: the number n changes"], "method": "Plane-wave PAW DFT in our DFT code, at 0 K, in a neutral periodic cell of 32 formula units, Hf30Al2O63, with a smooth cutoff centred at 570 eV (510 in HSE06). Structures were searched with the learned potential PET-MAD, and relaxed on the forces of r²SCAN+rVV10. Vacancies and guest anions are on the lowest sites that a search of each stress-free phase found. The search for the tetragonal phase leans against forms in which Hf and Zr lose their eighth bond, so such a form can lie lower. The cell's edges are relaxed and its angles held, but for the monoclinic one. Values in r²SCAN, PBEsol, LDA and HSE06 are each relaxed again in that functional, on its own lattice. Gaps are between the last filled and the first empty level on four k-points that include Γ, after a search for lower electronic states. Optical permittivities and Born charges are by perturbation theory, on k-points that our DFT code refines. The ions' harmonic response, the stiffness and the Berry phases are by finite differences on the k-point (¼, ¼, ¼), and in HSE06 on those four points.", "definitions": "Permittivities are relative and at fixed strain, stiffnesses are at fixed field, and piezoelectric constants are the proper ones. All are those of one domain, with no part from moving walls, hopping defects or a change of phase. Axes 1, 2 and 3 are x, y and z, which lie along or near each cell's a, b and c. In the polar phase a is the long axis, and c points along the polarisation as counted from the fluorite structure. The tetragonal phase has a cell like the fluorite's, and its fourfold axis is that of its largest shift, which is usually a. d33f is along c, with the plane across it clamped. A mean is a third of the trace. The effective polar frequency is that at which one vibration with all the Born charges' strength would give the ions' part of the permittivity. The shifts are means along axis 3, for a field or a strain along it, and linearity is tested only there. Coordinations are Hoppe's effective ones.", "known_errors": ["Mean errors of r²SCAN+rVV10 against measurements at room temperature, with marks that were set beforehand: monoclinic and polar fluorites' static permittivity, 17% on 4 values (mark 25%); bulk yttria-stabilised zirconia's static permittivity, 21% on 4 values (mark 20%) and 44% on 1 change with doping, which misses; doped tetragonal and cubic films' static permittivity, 41% on 6 values (mark 25%), which misses; yttria-stabilised zirconia's optical permittivity, 9% on 1 value (mark 10%).", "For HfO2 and its alloys alone, the sizes were off by these amounts: static permittivity −31 to +145% (8 values).", "For ZrO2 and its alloys alone, the sizes were off by these amounts: static permittivity −11 to +27% (6 values); optical permittivity +9% (1 value).", "Laboratories differ by up to about half on these permittivities. Stiffnesses, piezoelectric constants, strained films and uncompensated vacancies weren't checked against measurements.", "Against denser k-meshes, in one or two doped cells, the semilocal permittivities, stiffnesses and e33 moved by 0.2% at most, and the shears' e by under 2%, but the one k-point splits tetragonal HfO2's two equal principal values by up to 6%.", "In 16 polar cells VASP, along our DFT code's patterns of shifts, differed on average by 2.9% in the ions' part of ε33, 3.7% in e33 and 0.6% in C33.", "In 3 doped hafnias, the standard deviation between two or three quasi-random arrangements was 0 to 2% in the monoclinic phase's mean static permittivity, 1 to 5% in the polar one's, 18 to 39% in the tetragonal one's and 7 to 43% in e33.", "In 5 doped zirconias, the standard deviation between two or three quasi-random arrangements was 0 to 1% in the monoclinic phase's mean static permittivity, 1 to 10% in the polar one's, 2 to 7% in the tetragonal one's and 3 to 32% in e33."], "doubts": ["Some of these results are doubtful; see the notes after them."], "phases": {"polar orthorhombic (Pca2₁)": {"mean_static_permittivity": {"r²SCAN+rVV10": 21.7, "r²SCAN": 22.5, "PBEsol": 23.0, "LDA": 21.7, "HSE06": 21.8}, "static_permittivity_11_22_33": {"r²SCAN+rVV10": [18.0, 23.3, 23.8], "r²SCAN": [18.4, 24.3, 24.8], "PBEsol": [19.1, 25.1, 24.9], "LDA": [18.3, 23.6, 23.3], "HSE06": [17.8, 23.3, 24.4]}, "mean_optical_permittivity": {"r²SCAN+rVV10": 4.61, "r²SCAN": 4.58, "PBEsol": 5.0, "LDA": 5.02, "HSE06": 4.3}, "e33_C_per_m2": {"r²SCAN+rVV10": -1.62, "r²SCAN": -1.58, "PBEsol": -1.59, "LDA": -1.65, "HSE06": -1.65}, "e31_C_per_m2": {"r²SCAN+rVV10": -2.11, "r²SCAN": -2.47, "PBEsol": -2.09, "LDA": -1.67, "HSE06": -2.55}, "e32_C_per_m2": {"r²SCAN+rVV10": -1.5, "r²SCAN": -1.49, "PBEsol": -1.5, "LDA": -1.49, "HSE06": -1.47}, "e15_C_per_m2": {"r²SCAN+rVV10": -0.31, "r²SCAN": -0.39, "PBEsol": -0.3, "LDA": -0.2, "HSE06": -0.41}, "e24_C_per_m2": {"r²SCAN+rVV10": 0.65, "r²SCAN": 0.62, "PBEsol": 0.68, "LDA": 0.75, "HSE06": 0.52}, "d33_pm_per_V": {"r²SCAN+rVV10": -2.6, "r²SCAN": -2.6, "PBEsol": -2.6, "LDA": -2.8, "HSE06": -3.1}, "d31_pm_per_V": {"r²SCAN+rVV10": -5.5, "r²SCAN": -8.0, "PBEsol": -5.6, "LDA": -3.1, "HSE06": -9.2}, "d32_pm_per_V": {"r²SCAN+rVV10": -1.2, "r²SCAN": -0.7, "PBEsol": -1.3, "LDA": -1.7, "HSE06": -0.4}, "d15_pm_per_V": {"r²SCAN+rVV10": -4.4, "r²SCAN": -6.7, "PBEsol": -4.5, "LDA": -2.5, "HSE06": -7.9}, "d24_pm_per_V": {"r²SCAN+rVV10": 7.5, "r²SCAN": 7.2, "PBEsol": 8.5, "LDA": 9.0, "HSE06": 5.9}, "d33f_pm_per_V": {"r²SCAN+rVV10": -4.19, "r²SCAN": -4.27, "PBEsol": -4.3, "LDA": -4.17, "HSE06": -4.56}, "C11_C22_C33_GPa": {"r²SCAN+rVV10": [333, 402, 402], "r²SCAN": [301, 398, 398], "PBEsol": [319, 382, 382], "LDA": [364, 401, 400], "HSE06": [286, 401, 397]}, "C23_C13_C12_GPa": {"r²SCAN+rVV10": [129, 94, 132], "r²SCAN": [128, 81, 122], "PBEsol": [125, 93, 127], "LDA": [133, 112, 146], "HSE06": [125, 71, 116]}, "C44_C55_C66_GPa": {"r²SCAN+rVV10": [86, 73, 116], "r²SCAN": [85, 63, 110], "PBEsol": [80, 69, 110], "LDA": [85, 80, 121], "HSE06": [86, 58, 108]}, "Hill_bulk_and_shear_moduli_GPa": {"r²SCAN+rVV10": [203, 104], "r²SCAN": [191, 98], "PBEsol": [195, 98], "LDA": [216, 106], "HSE06": [183, 96]}, "gap_eV": {"r²SCAN+rVV10": 4.28, "r²SCAN": 4.39, "PBEsol": 3.85, "LDA": 3.78, "HSE06": 5.56}, "lattice_constants_A": {"r²SCAN+rVV10": [5.232, 5.004, 5.045], "r²SCAN": [5.254, 5.015, 5.061], "PBEsol": [5.228, 5.005, 5.044], "LDA": [5.176, 4.966, 4.999], "HSE06": [5.256, 5.018, 5.063]}, "what_explains_them_in_r²SCAN+rVV10": {"volume_per_cation_site_A3": 33.03, "density_g_per_cm3": 10.082, "by_element": {"Al": {"coordination": 5.2, "bond_A": 1.914, "bader_charge_e": 2.59, "mean_born_charge_e": 3.28, "shift_against_O_pm_per_MV_per_cm": 0.59, "shift_against_O_pm_per_percent_of_strain": -1.12}, "Hf": {"coordination": 6.6, "bond_A": 2.122, "bader_charge_e": 2.73, "mean_born_charge_e": 5.15, "shift_against_O_pm_per_MV_per_cm": 0.81, "shift_against_O_pm_per_percent_of_strain": -1.12}, "O": {"coordination": 3.3, "bond_A": 2.106, "bader_charge_e": -1.38, "mean_born_charge_e": -2.56}}, "largest_shear_stress_that_the_held_shape_leaves_GPa": 1.1, "anions'_mean_polar_shift_A": 0.236, "vacancies'_and_guest_anions'_sites": [{"what": "anion vacancy", "bonded_sites": ["Al", "Hf", "Hf"], "nearest_dopant_A": 2.0}], "effective_polar_frequency_per_cm": 300, "ions'_part_of_the_permittivity_33": {"linear": 19.2, "between fields of ±1 MV/cm": 19.2}, "with_the_ions_clamped": {"e33_C_per_m2": 0.55, "C33_GPa": 458}, "ions'_part_of_e33_C_per_m2": {"linear": -2.17, "between strains of ±0.5%": -2.17}}}, "tetragonal (P4₂/nmc)": {"mean_static_permittivity": {"r²SCAN+rVV10": 40.3, "r²SCAN": 37.6, "PBEsol": 41.5, "LDA": 42.8, "HSE06": 34.9}, "static_permittivity's_principal_values": {"r²SCAN+rVV10": [20.2, 41.4, 59.4], "r²SCAN": [20.7, 40.1, 51.9], "PBEsol": [21.1, 43.2, 60.3], "LDA": [20.9, 48.3, 59.1], "HSE06": [20.2, 40.2, 44.2]}, "mean_optical_permittivity": {"r²SCAN+rVV10": 4.64, "r²SCAN": 4.61, "PBEsol": 5.03, "LDA": 5.09, "HSE06": 4.34}, "gap_eV": {"r²SCAN+rVV10": 4.88, "r²SCAN": 4.93, "PBEsol": 4.36, "LDA": 4.3, "HSE06": 6.08}, "lattice_constants_A": {"r²SCAN+rVV10": [5.156, 5.043, 5.051], "r²SCAN": [5.18, 5.053, 5.064], "PBEsol": [5.152, 5.043, 5.05], "LDA": [5.077, 4.999, 5.0], "HSE06": [5.177, 5.049, 5.07]}, "share_of_Hf_and_Zr_with_eight_bonds_of_those_that_vacancies_allow": {"r²SCAN+rVV10": 0.8, "r²SCAN": 0.65, "PBEsol": 0.72, "LDA": 0.99, "HSE06": 0.65}, "no_value": {"r²SCAN+rVV10": "It's unstable against some strain, so nothing that rests on its stiffness is given."}, "what_explains_them_in_r²SCAN+rVV10": {"volume_per_cation_site_A3": 32.83, "density_g_per_cm3": 10.142, "by_element": {"Al": {"coordination": 4.0, "bond_A": 1.797, "bader_charge_e": 2.57, "mean_born_charge_e": 3.03, "shift_against_O_pm_per_MV_per_cm": 1.63}, "Hf": {"coordination": 6.5, "bond_A": 2.128, "bader_charge_e": 2.74, "mean_born_charge_e": 5.2, "shift_against_O_pm_per_MV_per_cm": 2.73}, "O": {"coordination": 3.1, "bond_A": 2.097, "bader_charge_e": -1.38, "mean_born_charge_e": -2.57}}, "largest_shear_stress_that_the_held_shape_leaves_GPa": 1.0, "anions'_mean_tetragonal_shift_along_a_b_c_A": [0.29, 0.07, 0.04], "vacancies'_and_guest_anions'_sites": [{"what": "anion vacancy", "bonded_sites": ["Al", "Hf", "Hf", "Hf"], "nearest_dopant_A": 2.1}], "effective_polar_frequency_per_cm": 208, "ions'_part_of_the_permittivity_33": {"linear": 50.1, "between fields of ±1 MV/cm": 63.2}}}, "monoclinic (P2₁/c)": {"mean_static_permittivity": {"r²SCAN+rVV10": 17.5, "r²SCAN": 17.6, "PBEsol": 18.4, "LDA": 17.4, "HSE06": 16.9}, "static_permittivity's_principal_values": {"r²SCAN+rVV10": [15.3, 17.9, 19.3], "r²SCAN": [15.1, 18.0, 19.7], "PBEsol": [16.3, 18.9, 20.1], "LDA": [15.3, 17.8, 19.3], "HSE06": [14.6, 17.3, 18.8]}, "mean_optical_permittivity": {"r²SCAN+rVV10": 4.47, "r²SCAN": 4.44, "PBEsol": 4.83, "LDA": 4.87, "HSE06": 4.17}, "Hill_bulk_and_shear_moduli_GPa": {"r²SCAN+rVV10": [177, 91]}, "gap_eV": {"r²SCAN+rVV10": 4.31, "r²SCAN": 4.43, "PBEsol": 3.86, "LDA": 3.76, "HSE06": 5.56}, "lattice_constants_A": {"r²SCAN+rVV10": [5.283, 5.084, 5.144], "r²SCAN": [5.303, 5.101, 5.153], "PBEsol": [5.274, 5.082, 5.149], "LDA": [5.22, 5.035, 5.108], "HSE06": [5.306, 5.112, 5.15]}, "what_explains_them_in_r²SCAN+rVV10": {"angles_deg": [90.0, 90.0, 99.3], "volume_per_cation_site_A3": 34.09, "density_g_per_cm3": 9.768, "by_element": {"Al": {"coordination": 4.7, "bond_A": 1.89, "bader_charge_e": 2.59, "mean_born_charge_e": 3.4, "shift_against_O_pm_per_MV_per_cm": 0.71}, "Hf": {"coordination": 6.6, "bond_A": 2.117, "bader_charge_e": 2.72, "mean_born_charge_e": 5.07, "shift_against_O_pm_per_MV_per_cm": 0.52}, "O": {"coordination": 3.3, "bond_A": 2.103, "bader_charge_e": -1.38, "mean_born_charge_e": -2.52}}, "largest_shear_stress_that_the_held_shape_leaves_GPa": 1.5, "vacancies'_and_guest_anions'_sites": [{"what": "anion vacancy", "bonded_sites": ["Al", "Hf", "Hf"], "nearest_dopant_A": 2.1}], "effective_polar_frequency_per_cm": 338, "ions'_part_of_the_permittivity_33": {"linear": 13.3, "between fields of ±1 MV/cm": 13.3}}}}, "changes": {"from": "HfO2 with Al on 6.25% of the cation sites and compensating vacancies on 1.56% of the O sites, stress-free", "the polar phase's mean static permittivity": {"r²SCAN+rVV10": -1.4, "r²SCAN": -0.8, "PBEsol": -1.4, "LDA": -1.5, "HSE06": -0.6, "methods_agree_on_the_sign": "yes"}, "the polar phase's e33, in C/m²": {"r²SCAN+rVV10": -0.15, "r²SCAN": -0.36, "PBEsol": -0.14, "LDA": -0.31, "HSE06": -0.45, "methods_agree_on_the_sign": "yes"}, "the polar phase's d33 with its plane clamped, in pm/V": {"r²SCAN+rVV10": -0.07, "r²SCAN": -1.1, "PBEsol": -0.01, "LDA": -0.76, "HSE06": -1.52, "methods_agree_on_the_sign": "too close to tell"}, "the tetragonal phase's mean static permittivity": {"r²SCAN+rVV10": 11.6, "r²SCAN": 7.8, "PBEsol": 10.5, "LDA": 13.9, "HSE06": 5.9, "methods_agree_on_the_sign": "yes", "note": "In at least one method the other case's tetragonal cell is far from its pure phase."}, "the monoclinic phase's mean static permittivity": {"r²SCAN+rVV10": 0.5, "r²SCAN": 0.3, "PBEsol": 0.6, "LDA": 0.2, "HSE06": 0.2, "methods_agree_on_the_sign": "too close to tell"}}, "r²SCAN+rVV10_structure_of_the_polar_phase": {"cell_A": [[10.464, 0.0, 0.0], [0.0, 10.009, 0.0], [0.0, 0.0, 10.091]], "fractional_positions": {"Al": "0.9734 0.0031 0.9877; 0.9456 0.9667 0.4703", "Hf": "0.0172 0.7651 0.7581; 0.0136 0.7629 0.2519; 0.9848 0.4950 0.0059; 0.9876 0.4881 0.4993; 0.0110 0.2648 0.7671; 0.0165 0.2478 0.2465; 0.7743 0.9930 0.7434; 0.7689 0.9962 0.2362; 0.7414 0.7600 0.9972; 0.7327 0.7543 0.5003; 0.7675 0.4933 0.7503; 0.7689 0.4890 0.2541; 0.7348 0.2588 0.0004; 0.7389 0.2540 0.5010; 0.4884 0.9894 0.0010; 0.4837 0.9876 0.5026; 0.5169 0.7597 0.7542; 0.5174 0.7555 0.2489; 0.4832 0.4917 0.0007; 0.4883 0.4941 0.5007; 0.5186 0.2582 0.7509; 0.5194 0.2599 0.2499; 0.2648 0.9907 0.7597; 0.2683 0.9935 0.2543; 0.2327 0.7624 0.0085; 0.2277 0.7600 0.5079; 0.2640 0.4947 0.7494; 0.2630 0.4965 0.2497; 0.2340 0.2529 0.0004; 0.2523 0.2613 0.4915", "O": "0.8641 0.8589 0.8667; 0.8908 0.8523 0.6116; 0.8517 0.8537 0.3636; 0.8996 0.8670 0.1127; 0.9303 0.5938 0.8297; 0.8174 0.5858 0.5712; 0.9325 0.5899 0.3276; 0.8202 0.5947 0.0794; 0.8666 0.3576 0.8785; 0.8896 0.3518 0.6280; 0.8693 0.3501 0.3763; 0.8850 0.3549 0.1265; 0.9372 0.0908 0.8246; 0.8459 0.0906 0.5654; 0.9340 0.0838 0.3239; 0.8233 0.0920 0.0627; 0.6179 0.8959 0.8743; 0.6391 0.8940 0.6242; 0.6081 0.8915 0.3749; 0.6409 0.8899 0.1230; 0.6833 0.6587 0.8213; 0.5676 0.6595 0.5754; 0.6804 0.6538 0.3244; 0.5698 0.6593 0.0682; 0.6160 0.3937 0.8759; 0.6390 0.3917 0.6252; 0.6193 0.3914 0.3774; 0.6356 0.3952 0.1260; 0.6885 0.1607 0.8171; 0.5740 0.1535 0.5736; 0.6863 0.1582 0.3207; 0.5729 0.1558 0.0751; 0.3663 0.8548 0.8806; 0.3881 0.8562 0.6295; 0.3573 0.8583 0.3801; 0.3927 0.8594 0.1287; 0.4307 0.5895 0.8202; 0.3166 0.5867 0.5718; 0.4321 0.5918 0.3231; 0.3198 0.5927 0.0758; 0.3632 0.3561 0.8733; 0.3915 0.3557 0.6224; 0.3707 0.3607 0.3714; 0.3860 0.3540 0.1240; 0.4347 0.0922 0.8258; 0.3075 0.0904 0.5774; 0.4316 0.0990 0.3321; 0.3211 0.0905 0.0767; 0.1068 0.9006 0.9010; 0.1439 0.8823 0.6484; 0.0917 0.8887 0.4039; 0.1505 0.8770 0.1531; 0.1819 0.6599 0.8313; 0.0731 0.6419 0.5901; 0.1787 0.6576 0.3318; 0.0724 0.6527 0.0824; 0.1148 0.3989 0.8772; 0.1349 0.3580 0.6240; 0.1193 0.3907 0.3750; 0.1361 0.3855 0.1257; 0.1801 0.1612 0.8191; 0.1781 0.1539 0.3333; 0.0670 0.1437 0.0696"}}, "notes_on_the_results": {"doubts": ["In r²SCAN, PBEsol and HSE06 the tetragonal cell has distorted with the cell's own period, and only 65 to 72% of the Hf and Zr that could have eight bonds keep them. That can halve its permittivity. The other methods are in a less distorted form.", "In r²SCAN+rVV10 the tetragonal cell would deform if it were wholly free, so its permittivity is only that of a held cell. The other methods weren't tested for that.", "The tetragonal phase's ions don't respond linearly to fields of ±1 MV/cm in r²SCAN+rVV10, so its linear values may hold only for much smaller ones."]}, "run_times": ["one phase's search with PET-MAD, and its r²SCAN+rVV10 relaxations in our DFT code, 6 runs (95 atoms): 357 to 1,151 s each on 8 vCPUs (AMD EPYC).", "r²SCAN+rVV10 relaxations and responses to fields and strains, for 3 phases, in our DFT code (95 atoms): 6,747 s on 16 vCPUs (Intel Xeon).", "the phases relaxed again in r²SCAN, in our DFT code, with steps from PET-MAD (95 atoms): 171 s on 8 vCPUs (AMD EPYC).", "r²SCAN relaxations and responses to fields and strains, for 3 phases, in our DFT code (95 atoms): 3,403 s on 16 vCPUs (Intel Xeon).", "the phases relaxed again in PBEsol, in our DFT code, with steps from PET-MAD (95 atoms): 347 s on 8 vCPUs (Intel Xeon).", "PBEsol relaxations and responses to fields and strains, for 3 phases, in our DFT code (95 atoms): 1,314 s on 16 vCPUs (AMD EPYC).", "the phases relaxed again in LDA, in our DFT code, with steps from PET-MAD (95 atoms): 327 s on 8 vCPUs (Intel Xeon).", "LDA relaxations and responses to fields and strains, for 3 phases, in our DFT code (95 atoms): 2,543 s on 16 vCPUs (AMD EPYC).", "HSE06 relaxations and responses to fields and strains, for 3 phases, in our DFT code (95 atoms): 15,176 s on 16 vCPUs (AMD EPYC)."]}